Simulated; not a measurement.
{"formula": "Tl2O3", "space_group": "Ia-3", "property": "the band gap in the modified Becke–Johnson potential, a semilocal stand-in for a hybrid", "method": {"name": "the mBJ potential, starting from the crystal as relaxed in r²SCAN", "program": "VASP 6.6.1", "run_in": "mBJ", "in_general": "Tran and Blaha's potential (2009) is made for gaps. It is self-consistent on the ground state's structure and magnetic order, without spin–orbit coupling. In our tests against measured gaps, it erred by 0.2 eV without bias for 29 common s–p semiconductors, where r²SCAN was 0.55 too low. mBJ averaged 0.7 too low for wide-gap insulators, 0.4 for empty d shells and 1.3 for copper(I). Open d shells can be far off. VASP gives the potential and its levels, and our own scripts find the band edges.", "caveats": ["The authors of mBJ fitted its two parameters to the measured band gaps of 23 solids, and this crystal may have been among them."]}, "values": {"band_gap_in_mBJ_in_eV": 0.4, "excess_of_the_least_direct_gap_over_the_band_gap_in_mBJ_in_eV": 0}, "structure": {"cell": {"a": 10.604}, "sites": [["Tl", "8a", 0, 0, 0], ["Tl", "24d", 0.2831, 0, 0.25], ["O", "48e", 0.0958, 0.1387, 0.6329]], "relaxed_in": "r²SCAN", "starting_structure": "a measured one from the Crystallography Open Database"}, "notes_on_the_results": {"notes": ["Band gap in mBJ, by VASP, on the structure that r²SCAN gave: 0.40 eV, direct, at Γ.", "The potential's strength c, which follows from the cell's mean of |∇ρ|/ρ, is 1.41. Becke and Johnson's own potential has c = 1.", "Band gap in r²SCAN itself, by our DFT code in the ground state: none, or under 0.05 eV, as the valence and conduction bands touch or nearly do. The valence bands' top is at Γ, and the conduction bands' bottom at a point near k = (0.19, 0, 0.03). The bands cross or nearly do, for instance at Γ. Here k is in the reciprocal axes of the conventional cell."]}, "run_times": {"this_calculation": ["VASP, mBJ ground state and band-edge search (40 atoms, 4×4×4 k-mesh): 21 min on 16 vCPUs (AMD EPYC)."]}}